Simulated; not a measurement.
{"formula": "CaAg2ZrF8", "space_group": "I-4", "property": "elastic stiffness", "method": {"name": "r²SCAN, from the stresses under small strains with the atoms relaxed, at 0 K", "program": "dft", "known_error": "In our tests of r²SCAN on semiconductors and insulators without moments, the bulk modulus was typically 6% from the measured one (167 crystals), and the shear modulus 4%, mostly too high (57)."}, "notes": ["The remaining notes are on the crystal's structure and ground state.", "r²SCAN puts Cu's and Ag's filled d levels too high, so such a compound's gap is typically 1 to 2 eV too narrow, and can close."], "caution": "Some of these results are doubtful; see the notes after them.", "structure": {"cell": {"a": 5.786, "c": 10.051}, "sites": [["Ag", "2a", 0, 0, 0], ["Ag", "2c", 0, 0.5, 0.25], ["Ca", "2b", 0, 0, 0.5], ["Zr", "2d", 0, 0.5, 0.75], ["F", "8g", 0.1566, 0.3341, 0.9172], ["F", "8g", 0.1869, 0.2121, 0.679]], "relaxed_in": "r²SCAN", "starting_structure": "a calculated one, made by putting other elements into a structure from the Materials Project or the Crystallography Open Database and relaxing it with the learned potential PET-OMat"}, "values": {"bulk_modulus_GPa": null, "shear_modulus_GPa": null, "young_modulus_GPa": null, "poisson_ratio": null, "elastically_stable": null, "elastic_constants_GPa": null, "density_g_per_cm3": 4.93}, "ground_state": {"method": "r²SCAN", "program": "dft", "energy_above_hull_meV_per_atom": 36, "magnetic_order": "none"}, "notes_on_the_results": {"notes": ["A strain of about 1% moves atoms by up to 0.28 Å, too far for the stresses to be taken as linear in it, so there are no reliable elastic constants. The crystal is very soft along that motion, or unstable. Atoms of the site Ag2, counting that element's sites in the structure's order, move furthest, one of them roughly along c, under the strain ε₃ = −1%, ε₄ = −1.5%, ε₆ = −1.5% (x along a and y in the plane of a and b).", "A linear fit to the stresses all the same gives, in GPa, C₁₁ = 68.9, C₁₂ = 139, C₁₃ = 58.1, C₃₃ = 67.5, C₄₄ = 12.4, C₆₆ = −29.2, C₁₆ = 35.7 (atoms relaxed under strains of about 1%, x along a and y in the plane of a and b). By those the crystal would be mechanically unstable, but such a fit can't show that it is. These numbers may be far off, and don't count as results."]}, "run_times": {"this_property": ["r²SCAN relaxation in a fixed cell for the elastic constants, 4 runs (12 atoms, 5×5×5 k-mesh): from 22 s (7 steps) to 37 s (6 steps) on 16 vCPUs (AMD EPYC), summing to 1.9 min."]}}